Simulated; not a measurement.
{"formula": "CuAuIn2S4", "space_group": "Fmm2", "property": "point defect", "of": {"defect": "F on S's site", "site": ["S", "8d", 0.2151, 0, 0.8612]}, "method": {"name": "r²SCAN supercell at one k-point, searched from several starting structures in PBEsol, corrected for its size, and set against HSE06's band edges", "program": "VASP 6.6.1, with our DFT code for the band edges and the permittivity, and pydefect 0.10.1 for the correction"}, "notes": ["Only the nearest neighbours are listed, so longer bonds may be left out.", "The remaining notes are on the crystal's structure and ground state.", "r²SCAN puts Cu's and Ag's filled d levels too high, so such a compound's gap is typically 0.6 to 1.1 eV too narrow, and can close."], "caution": "Some of these results are doubtful; see the notes after them.", "structure": {"cell": {"a": 7.994, "b": 7.987, "c": 11.441}, "sites": [["Cu", "4a", 0, 0, 0], ["Au", "4a", 0, 0, 0.4008], ["In", "8b", 0.25, 0.25, 0.2263], ["S", "8c", 0, 0.2469, 0.0972], ["S", "8d", 0.2151, 0, 0.8612]], "relaxed_in": "r²SCAN", "starting_structure": "a calculated one from the Alexandria database"}, "values": {"host_band_gap_eV": 1.75, "stable_charges": [1, -1], "transition_levels": [{"charges": "+1/-1", "above_valence_band_eV": 1.53, "below_conduction_band_eV": 0.22}], "formation_energy_with_fermi_level_at_valence_band_top_eV": {"+1": -0.02, "-1": 3.05}, "formation_energy_with_fermi_level_in_mid_gap_eV": 0.86, "growth_for_these_energies": {"favours_the_defect": "most", "chemical_potentials_from_elements_at_0_K_eV": {"F": -3.29, "S": -0.39}, "in_equilibrium_with": ["the phases into which the crystal would decompose, in its place", "elemental Au", "solid AuInS₂ from OQMD", "solid CuInS₂ from the Materials Project", "solid InF₃ from the Materials Project", "solid CuIn₅S₈ from the Materials Project"]}}, "ground_state": {"method": "r²SCAN", "program": "our DFT code", "energy_above_hull_meV_per_atom": 51, "magnetic_order": "none"}, "notes_on_the_results": {"notes": ["Charges from +1 to −1 were calculated, in a supercell of 48 atoms whose images lie 10.6 Å apart. There, at one mean-value k-point, away from Γ, VASP relaxed 14 defect structures with PBEsol, and then, with r²SCAN, the best at each charge that the defect held. A relaxation stops, often at its first step in the second functional, once it is predicted to gain under 4 meV more in the first or 8 meV in the second, and that gain is counted. One that runs out of steps may have up to 50 meV left. The size correction (after Kumagai and Oba) uses a static permittivity of 10.2 to 12.8 by axis. Of two sites it is on the one that is lowest at a charge of +1, by 0.16 eV in PBEsol. Its other charges were started only there, and on another site its levels may differ.", "Aligned by the mean electrostatic potential, HSE06's valence-band top lies 0.65 eV below r²SCAN's, and its conduction-band bottom 0.12 eV above r²SCAN's, whose gap is 0.98 eV with the supercell's settings. These values leave out spin–orbit coupling, which hardly changes the ground state's gap. Unless it is said below, a deep level stays put while those edges move, so its depth changes by that edge's shift.", "The level (+1/−1) takes more than one electron at once (negative U), and there the charge 0 lies 0.17 eV higher with its electron self-trapped (and its self-interaction taken out).", "At a charge of +1, it has 2 In at 2.16 Å, where S had 1 Au at 2.32 Å, 1 Cu at 2.34 Å and 2 In at 2.54 Å (of which 1 Cu is now 3.64 Å away and 1 Au is now 3.83 Å away), and lies 0.9 Å off the site, and one Au atom has moved 1.8 Å off its site. At a charge of −1, it has 2 In at 2.27 to 2.30 Å, 1 Cu at 2.41 Å and 1 S at 2.73 Å, where S had 1 Au at 2.32 Å, 1 Cu at 2.34 Å and 2 In at 2.54 Å (of which 1 Au is now 3.03 Å away), and lies 1.2 Å off the site.", "These energies put the crystal 51 meV per atom above its competing phases of other formulas, so it is taken as level with them, which narrows the chemical potentials' range or fixes them.", "These further numbers aren't settled. The distortion that traps the electron costs 0.53 eV, so that its light would peak at 1.18 eV.", "With the Fermi level at the valence-band top, the formation energy is 1.69 eV at a charge of 0. By these runs that charge is never stable.", "F₂ is taken as no richer than at 1000 K and 1 bar, and all else is at 0 K. With the Fermi level less than 0.02 eV above the valence-band top its energy is below zero, so it would form until it had pushed the Fermi level back. No growth is in equilibrium with so unstable a crystal. Its own atoms' chemical potentials are on average 0.05 eV higher than those that are used, and one element's may be many times that, which would shift the formation energies, but not the levels."], "on_the_method": {"known_error": "Twenty donors' levels were 0.15 eV from measured ones on average, but the seven deeper than 0.1 eV were 0.4 off and the worst 1.4; formation energies were 0.5 eV off for Schottky and Frenkel pairs, nearly all in halides, and a like calculation of neutral oxygen vacancies was 0.8 eV off."}}, "run_times": {"this_property": ["Our DFT code, r²SCAN single point (8 atoms, 4×4×4 k-mesh): 11 s on 4 vCPUs (Intel Xeon).", "Our DFT code, HSE06 single point with band energies (8 atoms, 75 k-points, bands at 1 k-point): 56 s on 16 vCPUs (Intel Xeon).", "Our DFT code, r²SCAN single point with band energies (8 atoms, 5×5×5 k-mesh, bands at 4 k-points): 10 s on 4 vCPUs (Intel Xeon).", "Our DFT code, r²SCAN DFPT Γ-point phonons, permittivity and Born charges with their ground state (8 atoms, 128 k-points, 432-point k-mesh for the density and further k-points of its own for the field's response): 2.1 min on 16 vCPUs (Intel Xeon).", "pydefect, finite-size charge corrections, 17 runs: 2 to 5 s each on 4 vCPUs (AMD EPYC), summing to 49 s.", "Its runs, timed or not, include those on the perfect crystal, and any on an element, but not those behind its hull of competing phases."]}}